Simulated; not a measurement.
{"material": "AlN with In on 25% of the cation sites, with the dopants in quasi-random arrangement 3, stress-free", "series": ["AlN with 12 In on cation sites, in a cell of 48 formula units, stress-free: the dopants' arrangement changes", "AlN with 12 X on cation sites, in a cell of 48 formula units, with the dopants in quasi-random arrangement 3, stress-free: the element X changes", "AlN with n In on cation sites, in a cell of 48 formula units, with the dopants in quasi-random arrangement 3, stress-free: the number n changes"], "method": "Plane-wave PAW DFT in our DFT code, with static nuclei, in a neutral periodic cell of 48 formula units, Al36In12N48. Structures were searched with the learned potential PET-MAD, which also proposed the steps, and relaxed on r²SCAN+rVV10's forces at the k-point (¼, ¼, ¼). Values in r²SCAN, PBEsol and LDA are each relaxed again in that functional, on its own lattice, and HSE06's are single points on the r²SCAN+rVV10 structures. Energies, gaps and charges are taken on four k-points that include Γ, after a search for lower electronic states, which also tries spin in the main method, and in the others if the gap is narrow. A gap is between the last filled and the first empty level there, a defect's included. The smooth cutoff is centred at 570 eV, or 510 eV in HSE06. The cell's size and c/a are free, and it keeps its hexagonal or cubic shape. The cations are in one fixed quasi-random arrangement. Coordinations are Hoppe's effective ones, with their weighted bond lengths. The layered structure is the wurtzite's own cell, relaxed with each column's mean buckling held at zero, so it needn't be a minimum. Rock salt and zinc blende have a quasi-random arrangement of their own. Two cells' levels are lined up by the mean electrostatic potential at their N atoms. There is no vibrational, surface or interface energy.", "known_errors": ["The checks against measurements give mean differences, for r²SCAN+rVV10 unless another method is named. Our marks were set beforehand. A value's is in brackets, and changes between compositions or stresses have to be within 50% of their size, with 80% going the right way.", "The lattice constant a, against AlScN and GaScN films: 0.8% off on 13 values (mark 1%); the changes are 31% off; 9 of 9 go the right way. This met our marks.", "The ratio c/a, against AlScN, AlBN, GaScN and ZnMgO films: 0.9% off on 20 values (mark 1.5%); the changes are 33% off; 12 of 12 go the right way. This met our marks.", "The HSE06 gap, against AlScN, AlBN, AlYN and ZnMgO films: 12% off on 13 values (mark 10%); the changes are 39% off; 7 of 8 go the right way. This missed our marks.", "The dopant's share past which rock salt is lower than wurtzite, against where it first appears in films: 33% off on 4 values (mark 25%). This missed our marks. It's 49% against 35 to 40% in AlScN, 37% against 58% in ZnMgO, and 19% against 30% in AlCrN.", "Other dopants weren't checked, nor the effects of vacancies or strain.", "VASP's r²SCAN+rVV10 differs by 1% on 7 energies (of 339 meV per formula unit on average).", "In undoped crystals, on 33 energies (of 350 meV per formula unit on average), the differences from the RPA are 3% for r²SCAN+rVV10, 5% for r²SCAN, 9% for PBEsol, 6% for LDA and 4% for HSE06.", "A doped cell's stress-free phases are searched twice, the second time harder. So a lower form may remain.", "Another quasi-random arrangement of the dopants changed 36 energies between phases by 5% on average, and 27 meV per formula unit at most."], "energy_over_the_wurtzite_phase_meV_per_formula_unit": {"layered hexagonal (held flat)": {"r²SCAN+rVV10": 315.1, "r²SCAN": 324.2, "PBEsol": 285.8, "LDA": 291.2, "HSE06": 317.6, "methods_agree_on_the_sign": "yes"}, "rock salt": {"r²SCAN+rVV10": 497.0, "r²SCAN": 542.7, "PBEsol": 427.0, "LDA": 426.4, "HSE06": 516.5, "methods_agree_on_the_sign": "yes"}, "zinc blende": {"r²SCAN+rVV10": 4.0, "r²SCAN": 4.7, "PBEsol": 2.6, "LDA": 1.5, "HSE06": 8.7, "methods_agree_on_the_sign": "too close to tell"}}, "lowest_of_these": {"r²SCAN+rVV10": "wurtzite", "r²SCAN": "wurtzite", "PBEsol": "wurtzite", "LDA": "wurtzite or zinc blende (within 2 meV)", "HSE06": "wurtzite"}, "changes": {"from": "AlN with In on 25% of the cation sites, stress-free", "the wurtzite phase's own energy, in meV per formula unit": {"r²SCAN+rVV10": 22.9, "r²SCAN": 22.7, "PBEsol": 20.3, "LDA": 20.6, "HSE06": 22.2, "methods_agree_on_the_sign": "yes"}, "the layered hexagonal (held flat) phase's energy over the wurtzite phase's, in meV per formula unit": {"r²SCAN+rVV10": -16.3, "r²SCAN": -16.4, "PBEsol": -14.5, "LDA": -14.9, "HSE06": -15.8, "methods_agree_on_the_sign": "yes"}, "the rock salt phase's energy over the wurtzite phase's, in meV per formula unit": {"r²SCAN+rVV10": -18.6, "r²SCAN": -18.5, "PBEsol": -16.5, "LDA": -16.8, "HSE06": -18.1, "methods_agree_on_the_sign": "yes"}, "the zinc blende phase's energy over the wurtzite phase's, in meV per formula unit": {"r²SCAN+rVV10": -30.5, "r²SCAN": -30.3, "PBEsol": -27.1, "LDA": -27.5, "HSE06": -29.8, "methods_agree_on_the_sign": "yes"}, "the wurtzite phase's gap, in eV": {"r²SCAN+rVV10": -0.13, "r²SCAN": -0.13, "PBEsol": -0.13, "LDA": -0.14, "HSE06": -0.13, "methods_agree_on_the_sign": "yes"}, "the wurtzite phase's last filled and first empty levels, in eV": {"HSE06": [0.13, 0.0]}}, "phases": {"wurtzite": {"search": "PET-MAD relaxed 51 starts, of which 51 kept this phase, and r²SCAN+rVV10 refined 2.", "r²SCAN+rVV10": {"a_A": 3.209, "c_A": 5.164, "c_over_a": 1.609, "mean_u": 0.3802, "least_and_most_buckling_of_a_column_A": [0.44, 0.73], "volume_per_cation_site_A3": 23.03, "by_element": {"Al": {"coordination": 4.0, "bond_A": 1.907, "bader_charge_e": 2.49}, "In": {"coordination": 4.0, "bond_A": 2.114, "bader_charge_e": 1.55}, "N": {"coordination": 3.7, "bond_A": 1.936, "bader_charge_e": -2.26}}}, "r²SCAN": {"a_A": 3.214, "c_A": 5.173}, "PBEsol": {"a_A": 3.214, "c_A": 5.175}, "LDA": {"a_A": 3.188, "c_A": 5.135}, "gap_eV": {"r²SCAN+rVV10": 2.79, "r²SCAN": 2.8, "PBEsol": 2.27, "LDA": 2.45, "HSE06": 3.57}}, "layered hexagonal (held flat)": {"r²SCAN+rVV10": {"a_A": 3.392, "c_A": 4.41, "c_over_a": 1.3, "mean_u": 0.5, "least_and_most_buckling_of_a_column_A": [0.0, 0.0], "volume_per_cation_site_A3": 21.98, "by_element": {"Al": {"coordination": 4.3, "bond_A": 1.953, "bader_charge_e": 2.51}, "In": {"coordination": 4.6, "bond_A": 2.15, "bader_charge_e": 1.64}, "N": {"coordination": 4.1, "bond_A": 1.986, "bader_charge_e": -2.29}}}, "r²SCAN": {"a_A": 3.395, "c_A": 4.425}, "PBEsol": {"a_A": 3.401, "c_A": 4.416}, "LDA": {"a_A": 3.375, "c_A": 4.375}, "gap_eV": {"r²SCAN+rVV10": 2.29, "r²SCAN": 2.29, "PBEsol": 1.8, "LDA": 2.0, "HSE06": 3.04}, "last_filled_and_first_empty_levels'_shifts_from_the_wurtzite_phase_eV": {"HSE06": [0.74, 0.22]}}, "rock salt": {"search": "PET-MAD relaxed 51 starts, of which 51 kept this phase, and r²SCAN+rVV10 refined 2.", "r²SCAN+rVV10": {"a_A": 4.222, "volume_per_cation_site_A3": 18.81, "by_element": {"Al": {"coordination": 5.7, "bond_A": 2.06, "bader_charge_e": 2.53}, "In": {"coordination": 5.9, "bond_A": 2.207, "bader_charge_e": 1.73}, "N": {"coordination": 5.6, "bond_A": 2.088, "bader_charge_e": -2.33}}}, "r²SCAN": {"a_A": 4.228}, "PBEsol": {"a_A": 4.229}, "LDA": {"a_A": 4.195}, "gap_eV": {"r²SCAN+rVV10": 3.71, "r²SCAN": 3.68, "PBEsol": 2.93, "LDA": 3.0, "HSE06": 4.36}, "last_filled_and_first_empty_levels'_shifts_from_the_wurtzite_phase_eV": {"HSE06": [0.42, 1.21]}}, "zinc blende": {"search": "PET-MAD relaxed 51 starts, of which 51 kept this phase, and r²SCAN+rVV10 refined 2.", "r²SCAN+rVV10": {"a_A": 4.513, "volume_per_cation_site_A3": 22.98, "by_element": {"Al": {"coordination": 4.0, "bond_A": 1.903, "bader_charge_e": 2.49}, "In": {"coordination": 4.0, "bond_A": 2.127, "bader_charge_e": 1.52}, "N": {"coordination": 3.7, "bond_A": 1.933, "bader_charge_e": -2.25}}}, "r²SCAN": {"a_A": 4.52}, "PBEsol": {"a_A": 4.522}, "LDA": {"a_A": 4.485}, "gap_eV": {"r²SCAN+rVV10": 2.76, "r²SCAN": 2.76, "PBEsol": 2.24, "LDA": 2.43, "HSE06": 3.52}, "last_filled_and_first_empty_levels'_shifts_from_the_wurtzite_phase_eV": {"HSE06": [-0.14, -0.19]}}}, "r²SCAN+rVV10_structure_of_the_wurtzite_phase": {"cell_A": [[9.627, 0.0, 0.0], [0.0, 11.116, 0.0], [0.0, 0.0, 10.328]], "fractional_positions": {"Al": "0.0010 0.0058 0.9963; 0.1639 0.2481 0.9973; 0.0003 0.1664 0.2465; 0.1682 0.4059 0.2473; 0.9967 0.0053 0.5041; 0.1653 0.2527 0.4973; 0.0016 0.1664 0.7490; 0.1670 0.4121 0.7494; 0.0046 0.4915 0.9910; 0.0048 0.4938 0.5090; 0.1631 0.7456 0.5167; 0.9963 0.6615 0.7524; 0.1649 0.9224 0.7518; 0.3321 0.0114 0.9969; 0.4956 0.2528 0.9939; 0.3349 0.1753 0.2435; 0.4946 0.4155 0.2525; 0.4981 0.2557 0.5039; 0.3319 0.1700 0.7534; 0.4956 0.4143 0.7462; 0.3276 0.4861 0.9953; 0.5048 0.9218 0.2521; 0.3283 0.4925 0.5042; 0.3329 0.6589 0.7481; 0.4978 0.9194 0.7528; 0.8394 0.2493 0.9899; 0.6714 0.0080 0.5063; 0.8378 0.2489 0.5090; 0.6660 0.1706 0.7453; 0.8367 0.4138 0.7459; 0.8371 0.7498 0.9968; 0.6661 0.6690 0.2512; 0.8319 0.9196 0.2490; 0.6663 0.4942 0.5056; 0.6687 0.6670 0.7536; 0.8375 0.9166 0.7515", "In": "0.1638 0.7512 0.9831; 0.9990 0.6619 0.2509; 0.1676 0.9274 0.2513; 0.3319 0.0087 0.5023; 0.4966 0.7506 0.0004; 0.3345 0.6555 0.2565; 0.5025 0.7497 0.5033; 0.6721 0.0037 0.9936; 0.6653 0.1681 0.2542; 0.8335 0.4163 0.2546; 0.6664 0.4943 0.9934; 0.8361 0.7544 0.5015", "N": "0.9834 0.0086 0.1810; 0.1649 0.2436 0.1857; 0.0013 0.1682 0.4379; 0.1640 0.4139 0.4370; 0.9986 0.0022 0.6893; 0.1665 0.2480 0.6858; 0.0015 0.1664 0.9338; 0.1655 0.4088 0.9338; 0.0177 0.4872 0.1737; 0.1709 0.7538 0.1843; 0.0146 0.6539 0.4570; 0.1490 0.9072 0.4579; 0.0033 0.4967 0.6929; 0.1649 0.7506 0.7037; 0.9838 0.6523 0.9352; 0.1673 0.9376 0.9363; 0.3529 0.0139 0.1849; 0.4902 0.2603 0.1797; 0.3336 0.1876 0.4296; 0.4985 0.4175 0.4420; 0.3327 0.0038 0.7063; 0.4966 0.2495 0.6886; 0.3310 0.1726 0.9387; 0.4836 0.4079 0.9275; 0.3307 0.4786 0.1819; 0.5101 0.7592 0.2075; 0.3168 0.6565 0.4625; 0.5171 0.9294 0.4344; 0.3305 0.4939 0.6877; 0.4997 0.7503 0.7106; 0.3332 0.6420 0.9291; 0.4832 0.9284 0.9314; 0.6681 0.9884 0.1962; 0.8469 0.2431 0.1734; 0.6671 0.1741 0.4626; 0.8361 0.4135 0.4628; 0.6681 0.9997 0.6946; 0.8365 0.2477 0.6921; 0.6662 0.1862 0.9305; 0.8497 0.4070 0.9292; 0.6481 0.5077 0.1988; 0.8207 0.7572 0.1851; 0.6714 0.6478 0.4318; 0.8338 0.9363 0.4349; 0.6653 0.4991 0.6937; 0.8336 0.7506 0.7054; 0.6810 0.6744 0.9323; 0.8544 0.9101 0.9332"}}, "run_times": ["one phase's search with PET-MAD, and its r²SCAN+rVV10 relaxations in our DFT code, 6 runs (96 atoms): 105 to 207 s each on 8 vCPUs (AMD EPYC, Intel Xeon).", "one route's r²SCAN+rVV10 relaxations and elastic bands in our DFT code, with starts and steps from PET-MAD (96 atoms): 1,191 s on 8 vCPUs (Intel Xeon).", "r²SCAN+rVV10 single points in our DFT code, with a search for lower electronic states and Bader charges (96 atoms): 782 s on 8 vCPUs (Intel Xeon).", "the phases, bands and saddle relaxed again in r²SCAN, in our DFT code, with steps from PET-MAD (96 atoms): 986 s on 8 vCPUs (Intel Xeon).", "r²SCAN single points in our DFT code, with a search for lower electronic states (96 atoms): 133 s on 8 vCPUs (Intel Xeon).", "the phases, bands and saddle relaxed again in PBEsol, in our DFT code, with steps from PET-MAD (96 atoms): 668 s on 8 vCPUs (Intel Xeon).", "PBEsol single points in our DFT code, with a search for lower electronic states (96 atoms): 177 s on 8 vCPUs (Intel Xeon).", "the phases, bands and saddle relaxed again in LDA, in our DFT code, with steps from PET-MAD (96 atoms): 387 s on 8 vCPUs (Intel Xeon).", "LDA single points in our DFT code, with a search for lower electronic states (96 atoms): 119 s on 8 vCPUs (Intel Xeon).", "HSE06 single points in our DFT code, with a search for lower electronic states (96 atoms): 1,262 s on 16 vCPUs (Intel Xeon)."]}